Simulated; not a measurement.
{"formula": "MgZr2Al", "space_group": "P4/mmm", "property": "optical response and colour of a metal", "method": {"name": "r²SCAN", "program": "dft", "known_error": "In our tests on 21 metals, its reflectance near 633 nm missed the measured one by 4 percentage points in the median, but by 19 to 28 in copper, TiN and AuAl₂, and in an earlier test by 38 in VN."}, "notes": ["The spectrum is that of independent particles, without local fields or spin–orbit coupling. The free electrons' damping isn't calculated, but taken as 0.1 eV. The transitions between bands are smeared by 0.1 eV, and their lifetimes, which would smooth peaks and dips, are left out.", "A reflectance is a flat surface's at normal incidence, and the colour is that of its mirror reflection in daylight. They and ε are means over polarisations. The film is free-standing and has that mean ε, and the sunlight is AM1.5G. The sphere is far smaller than the wavelength, and a value for a range is a mean over photon energy.", "The lowest plasmon is taken as the first energy at which ε₁ rises through zero with an ε₂ under 2, or under 5 if that zero is sharp. The strongest peak of energy loss can lie far higher. Over 8 eV ε₁ often grazes zero, so the plasmon can be many eV wide, and another zero could have counted. Its energy hasn't been tested against measurement."], "structure": {"cell": {"a": 4.4, "c": 4.226}, "sites": [["Mg", "1a", 0, 0, 0], ["Zr", "2e", 0, 0.5, 0.5], ["Al", "1c", 0.5, 0.5, 0]], "relaxed_in": "r²SCAN", "starting_structure": "a calculated one from the Alexandria database"}, "values": {"unscreened_plasma_energy_of_free_electrons_eV": 4.08, "least_unscreened_plasma_energy_over_polarisations_eV": 3.21, "polarisation_of_plasmon_and_onset": "across c", "lowest_plasmon_eV": 15.19, "interband_onset_eV": null, "reflectance_percent": {"450 nm": 50, "550 nm": 51, "633 nm": 52, "650 nm": 53}, "permittivity_at_633_nm": {"ε1": -0.82, "ε2": 17}, "interband_ε2": {"0.5 eV": 64, "0.75 eV": 47, "1 eV": 27, "1.25 eV": 21, "1.5 eV": 20, "2 eV": 17, "3 eV": 13, "5 eV": 6.0}, "plasmonic_quality_−ε1/ε2_at_633_nm": 0.05, "colour_CIELAB": {"L*": 77, "a*": 0, "b*": 1, "C*": 1}, "sunlight_absorbed_by_an_opaque_piece_percent": 42, "daylight_through_a_10_nm_film_percent": 26, "width_of_hyperbolic_range_eV": 0.0, "absorption_of_a_small_sphere_in_water_um2_per_um3": {"400 to 700 nm": 17, "700 to 1350 nm": 6.2}, "mean_interband_ε2_from_800_to_2500_nm": 34}, "ground_state": {"method": "r²SCAN", "program": "dft", "energy_above_hull_meV_per_atom": 95, "magnetic_order": "none"}, "notes_on_the_results": {"notes": ["The free electrons' plasma energy is 4.08 eV (4.5 across c and 3.2 along c). The plasmon is given for light polarised across c, where the crystal conducts best. That polarisation's ε₁ first rises through zero at 2.92 eV, but with an ε₂ of 13 that is too damped to count as a plasmon. The lowest zero that is sharp, or has little loss, is the plasmon at 15.19 eV.", "Up to 8 eV, the mean ε₂ of the transitions between bands has a local peak of 8.3 at 6.0 eV. For light polarised across c, the ε₂ of the transitions between bands is already over 1 at 0.3 eV, the lowest energy that is looked at, so no onset is given. A clear window, in which it stays under 1 just above the plasmon, is looked for only where the plasmon lies under 5 eV.", "At 633 nm, by axis, ε is −2.1 + 17i across c and 1.7 + 18i along c. Depending on the polarisation, it reflects 53% across c and 50% along c, a contrast of 3 points.", "Between 0.5 and 5 eV, a small sphere of it in water absorbs with its most prominent peak at 4.92 eV, where its cross-section for each volume is 74 μm² per μm³ and ε is −0.93 + 5.5i. The sphere's plasmon needs ε₁ near −3.5 and a small ε₂.", "From 1.26 eV to 2.38 eV, ε₁ is negative for one polarisation and positive for another, and that is the widest of several such stretches. But to count as hyperbolic it has to be larger in size than ε₂ in both, and no such range is 0.05 eV wide. Within that stretch it comes nearest at 1.44 eV, where ε is −6.4 + 20i across c and 2.9 + 22i along c."]}, "run_times": {"this_property": ["r²SCAN single point with independent-particle optics (4 atoms, 686 k-points, 55 bands, k·p interpolation between the k-points): 44 s on 4 vCPUs (Intel Xeon)."]}}